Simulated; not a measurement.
{"formula": "Na3FeO4", "space_group": "P2/c", "property": "effective masses", "method": {"name": "r²SCAN+U without spin–orbit coupling or phonons, as the bare bands' conductivity masses, averaged over each edge's carriers at 300 K", "program": "The DFT code and BoltzTraP2 26.3.1"}, "notes": ["A carrier's mass is the harmonic mean over directions.", "The distance to the next band is the least at one k-point, among the states within 0.1 eV of the edge.", "The moments are held in their order, which a real crystal may have lost at 300 K. Another order, even of nearly the same energy, can halve or double a heavy mass.", "These masses can depend strongly on the U, and with the same U two codes differed by a quarter in one of our tests. Real carriers in such a crystal may hop as small polarons, which are left out.", "The remaining notes are on the crystal's structure and ground state.", "In our tests on oxides, the gap in r²SCAN with a U missed measured ones by 0.5 eV on average, and was about as often too wide as too narrow.", "r²SCAN+U can choose the wrong magnetic order, or give one to a crystal that really has none."], "caution": "Some of these results are doubtful; see the notes after them.", "structure": {"cell": {"a": 5.653, "b": 6.368, "c": 5.187, "beta": 109.76}, "sites": [["Na", "2e", 0, 0.1168, 0.25], ["Na", "2e", 0, 0.6272, 0.25], ["Na", "2f", 0.5, 0.3817, 0.25], ["Fe", "2f", 0.5, 0.8735, 0.25], ["O", "4g", 0.284, 0.321, 0.5506], ["O", "4g", 0.3124, 0.097, 0.9915]], "relaxed_in": "r²SCAN+U (U = 2.5 eV on Fe)", "starting_structure": "a calculated one from the Materials Project"}, "values": {"electron_mass_mₑ": 7.4, "electron_masses_by_direction_mₑ": {"along c": 4.7, "along b": 6.5, "normal to the bc plane": 27}, "electron_density_of_states_mass_mₑ": 9.3, "effective_density_of_conduction_states_at_300_K_per_cm3": 7.2e+20, "distance_to_the_next_conduction_band_of_its_spin_eV": 0.0, "hole_mass_mₑ": 16, "hole_masses_by_direction_mₑ": {"at 9° from c": 7.3, "along b": 34, "at 9° from the normal to the bc plane": 49}, "hole_density_of_states_mass_mₑ": 15, "effective_density_of_valence_states_at_300_K_per_cm3": 1.5e+21, "distance_to_the_next_valence_band_of_its_spin_eV": 0.0}, "ground_state": {"method": "r²SCAN+U", "program": "dft", "energy_above_hull_meV_per_atom": 21, "magnetic_order": "antiferromagnetic"}, "notes_on_the_results": {"notes": ["The gap of these bands, 1.41 eV, is well under HSE06's, 2.45, but HSE06 can overstate the gaps of such compounds, so either may be the nearer.", "The magnetic cell is twice as large as the crystal's primitive cell. That folds the bands, so the next band can be the same one, brought from another wavevector.", "The remaining notes are on the crystal's structure and ground state.", "Another structure of this formula, one from the Materials Project in space group C2/m, lies 9 meV per atom below the crystal."], "on_the_method": {"known_error": "We have no test on magnets or on bands as narrow as its electrons' and holes', whose masses depend strongly on the functional and the U, and whose real carriers often hop as small polarons."}}, "run_times": {"this_property": ["r²SCAN+U single point with band energies, 6 runs (32 atoms, 108 k-points, spin-polarised): from 23 s (bands at 1 k-point) to 2.9 min (bands at 273 k-points) on 16 vCPUs (Intel Xeon), summing to 8.2 min.", "BoltzTraP2, band interpolation and Boltzmann transport (32 atoms, 26 bands, 300 irreducible k-points): 9 s on 4 vCPUs (AMD EPYC).", "Together these used 2.2 vCPU-hours."]}}